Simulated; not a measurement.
{"formula": "Au5In2", "space_group": "C2/m", "property": "Bader charges", "method": {"name": "r²SCAN, with Bader's analysis of the density", "program": "our DFT code", "known_error": "In our tests on over 100 crystals, our DFT code's and VASP's mean charges of an element differed by 0.01 e in the median, and by about 0.3 e at most, in perchlorates, where our DFT code's match a calculation with all the electrons."}, "notes": ["Sites are numbered by element in the order of the structure's list, and are given only where an element's atoms differ by 0.05 e or more.", "A Bader charge is not an oxidation state: in a salt it's usually smaller, and in an alloy it also counts how the atoms share the space.", "Our own script averages the atoms' charges, and gives any maximum of the density on a bond between two like atoms of a non-metal or metalloid to those atoms.", "Electrons between the atoms, as in an electride, count as an atom's unless the density has a maximum there.", "The values leave out spin–orbit coupling."], "caution": "The crystal's structure or ground state is in some doubt; see the notes after the results.", "values": {"mean_charges_e": {"Au": -0.34, "In": 0.86}, "charges_of_unlike_sites_e": {"Au1": -0.28, "Au2": -0.36}, "mean_basin_volumes_Å3": {"Au": 20.5, "In": 17.1}}, "structure": {"cell": {"a": 7.747, "b": 7.629, "c": 4.769, "beta": 104.06}, "sites": [["Au", "2a", 0, 0, 0], ["Au", "8j", 0.1053, 0.315, 0.7861], ["In", "4i", 0.2491, 0, 0.6245]], "relaxed_in": "r²SCAN", "starting_structure": "a calculated one from the Alexandria database"}, "ground_state": {"method": "r²SCAN", "program": "our DFT code", "energy_above_hull_meV_per_atom": 29, "magnetic_order": "none"}, "notes_on_the_results": {"notes": ["The remaining notes are on the crystal's structure and ground state.", "The crystal's relaxation moved far from the starting structure.", "Another structure of this formula, one from Alexandria in space group C2/c, lies 13 meV per atom below the crystal."]}, "run_times": {"this_property": ["Our DFT code, r²SCAN single point with Bader charges (7 atoms, 726 k-points): 16 s on 16 vCPUs (Intel Xeon)."]}}